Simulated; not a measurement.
{"formula": "C8H7Br2NO", "space_group": "P2_1/c", "property": "Bader charges", "method": {"name": "r²SCAN+rVV10, with Bader's analysis of the density", "program": "our DFT code", "known_error": "In our tests on over 100 crystals, our DFT code's and VASP's mean charges of an element differed by 0.01 e in the median, and by about 0.3 e at most, in perchlorates, where our DFT code's match a calculation with all the electrons."}, "notes": ["Sites are numbered by element in the order of the structure's list, and are given only where an element's atoms differ by 0.05 e or more.", "A Bader charge is not an oxidation state: in a salt it's usually smaller, and in an alloy it also counts how the atoms share the space.", "Our own script averages the atoms' charges, and gives any maximum of the density on a bond between two like atoms of a non-metal or metalloid to those atoms.", "The remaining notes are on the crystal's structure and ground state.", "In a crystal of molecules, the gap in r²SCAN+rVV10 was typically 35 to 45% narrower than by G₀W₀ in our tests."], "values": {"mean_charges_e": {"C": 0.17, "H": 0.19, "O": -1.21, "N": -1.32, "Br": -0.08}, "charges_of_unlike_sites_e": {"C1": -0.1, "C2": 0.01, "C3": 0.05, "C4": -0.06, "C5": 0.0, "C6": -0.09, "C7": 0.98, "C8": 0.6, "H1": 0.08, "H2": 0.1, "H3": 0.05, "H4": 0.06, "H5": 0.04, "H6": 0.5, "H7": 0.49}, "mean_basin_volumes_Å3": {"C": 9.6, "H": 5.4, "O": 16.9, "N": 15.5, "Br": 33.2}}, "structure": {"cell": {"a": 8.896, "b": 10.035, "c": 9.561, "beta": 91.15}, "sites": [["C", "4e", 0.1222, 0.073, 0.3369], ["C", "4e", 0.1681, 0.5347, 0.9157], ["C", "4e", 0.1774, 0.2004, 0.3652], ["C", "4e", 0.2515, 0.7305, 0.573], ["C", "4e", 0.2733, 0.5192, 0.0262], ["C", "4e", 0.2789, 0.2169, 0.4742], ["C", "4e", 0.3208, 0.6365, 0.1072], ["C", "4e", 0.3332, 0.1101, 0.5577], ["H", "4e", 0.1228, 0.6325, 0.8923], ["H", "4e", 0.1419, 0.2148, 0.803], ["H", "4e", 0.1289, 0.7341, 0.5738], ["H", "4e", 0.2841, 0.6978, 0.4687], ["H", "4e", 0.2912, 0.6578, 0.6498], ["H", "4e", 0.4664, 0.0488, 0.7168], ["H", "4e", 0.4707, 0.2223, 0.689], ["O", "4e", 0.4169, 0.6295, 0.2023], ["N", "4e", 0.4362, 0.1298, 0.6599], ["Br", "4e", 0.0193, 0.5513, 0.3129], ["Br", "4e", 0.3539, 0.1097, 0.0109]], "relaxed_in": "r²SCAN+rVV10", "starting_structure": "a measured one from the Crystallography Open Database"}, "ground_state": {"method": "r²SCAN+rVV10", "program": "our DFT code", "energy_above_hull_meV_per_atom": 274, "magnetic_order": "none"}, "notes_on_the_results": {"notes": ["The remaining notes are on the crystal's structure and ground state.", "Its volume ends 5% smaller than in the measured structure from which it began. The calculation leaves out thermal and zero-point expansion."]}, "run_times": {"this_property": ["Our DFT code, r²SCAN+rVV10 single point with Bader charges (76 atoms, 54 k-points): 46 s on 16 vCPUs (Intel Xeon)."]}}